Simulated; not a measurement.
{"formula": "Y3Pt8In", "space_group": "R3m", "property": "relaxed structure and formation energy", "method": {"name": "r²SCAN", "program": "our DFT code", "known_error": "On alloys and other crystals with few anions or none in our tests, it missed measured formation enthalpies by 0.05 eV per atom and volumes by 1.5% on average. Its competing phases and elements may have used any of our builds. Put on one zero, their energies agreed within 0.13 meV per atom in nine of ten, but about one magnetic run in fifty ended in another state."}, "notes": ["A learned potential took the relaxation's first steps, and DFT finished it. No distortion of lower symmetry was looked for, except any that an order of spins or orbitals brings, so the crystal may be unstable against one.", "The values with spin–orbit coupling rest on a further run, with no atom moved. All the others leave it out. In our tests on six compounds, our DFT code and VASP differed by 0.01 eV per atom on average in the coupling's effect on the formation energy.", "The hull is built from a list of measured and predicted phases of these elements, in the same method. Most of those were relaxed by a learned potential and then loosely by DFT, which in a few left the potential's cell as it was.", "In our tests the cohesive energies of 22 transition metals missed by 0.4 eV per atom on average, and a compound carries its elements' errors in proportion.", "The states at the Fermi level are averaged over about 0.1 eV.", "A label such as Y1 counts that element's sites, in the structure's order.", "The formation energy is relative to hcp Y (ferromagnetic in r²SCAN, unlike the real metal; the moments lower that metal by about 40 meV per Y atom), fcc Pt and tetragonal In.", "Our list of phases has no other structure of this formula, so none was compared."], "structure": {"cell": {"a": 5.396, "c": 26.403}, "sites": [["Y", "3a", 0, 0, 0], ["Y", "3a", 0, 0, 0.1283], ["Y", "3a", 0, 0, 0.5134], ["Pt", "3a", 0, 0, 0.317], ["Pt", "3a", 0, 0, 0.8173], ["Pt", "9b", 0.1658, 0.8342, 0.4019], ["Pt", "9b", 0.1679, 0.8321, 0.8998], ["In", "3a", 0, 0, 0.6387]], "relaxed_in": "r²SCAN", "before_relaxation": {"source": "a calculated one from the Alexandria database", "space_group": "R3m", "cell": {"a": 5.435, "c": 26.583}, "sites": [["Y", "3a", 0, 0, 0], ["Y", "3a", 0, 0, 0.1283], ["Y", "3a", 0, 0, 0.5121], ["Pt", "3a", 0, 0, 0.317], ["Pt", "3a", 0, 0, 0.8171], ["Pt", "9b", 0.1659, 0.8341, 0.4018], ["Pt", "9b", 0.1679, 0.8321, 0.8996], ["In", "3a", 0, 0, 0.637]]}}, "values": {"formation_energy_eV_per_atom": -1.034, "energy_above_hull_meV_per_atom": 30, "cohesive_energy_eV_per_atom": 6.05, "band_gap_eV": 0.0, "states_at_fermi_level_per_eV_per_atom": 0.69, "unenhanced_sommerfeld_coefficient_mJ_per_K2_per_mol_of_atoms": 1.62, "density_g_per_cm3": 14.53, "volume_Å3_per_atom": 18.49, "magnetic_order": "none", "formation_energy_with_spin_orbit_eV_per_atom": -1.015, "band_gap_with_spin_orbit_eV": 0.0, "states_at_fermi_level_with_spin_orbit_per_eV_per_atom": 0.64, "dimensions_of_bonding": 3, "is_polar": true, "nearest_neighbours_Å": {"Pt–Pt": 2.67, "Pt–In": 2.99, "Y–Pt": 3.04}, "neighbours": {"Y1": "12 Pt (3 at 3.08, 3 at 3.14 and 6 at 3.25 Å), 3 In at 3.20 Å and 1 Y at 3.39 Å", "Y2": "12 Pt (6 at 3.12 and 6 at 3.17 Å) and 4 Y (1 at 3.39 and 3 at 3.40 Å)", "Y3": "12 Pt (6 at 3.04, 3 at 3.21 and 3 at 3.33 Å), 1 In at 3.31 Å and 3 Y at 3.40 Å", "Pt1": "6 Pt (3 at 2.70 and 3 at 2.72 Å), 3 In at 3.13 Å and 3 Y at 3.14 Å [icosahedron]", "Pt2": "6 Pt (3 at 2.67 and 3 at 2.68 Å) and 6 Y (3 at 3.17 and 3 at 3.21 Å) [icosahedron]", "Pt3": "6 Pt at 2.67 to 2.72 Å, 1 In at 2.99 Å and 5 Y (2 at 3.12, 2 at 3.25 and 1 at 3.33 Å) [icosahedron]", "Pt4": "6 Pt (3 at 2.68, 1 at 2.70 and 2 at 2.72 Å), 4 Y (2 at 3.04, 1 at 3.08 and 1 at 3.17 Å) and 2 In at 3.30 Å [icosahedron]", "In": "12 Pt (3 at 2.99, 3 at 3.13 and 6 at 3.30 Å) and 4 Y (3 at 3.20 and 1 at 3.31 Å)"}, "lowest_mixture_of_other_formulas": [{"formula": "YPt2", "space_group": "Cmcm", "share_of_atoms": 0.5, "formation_energy_eV_per_atom": -1.216, "structure_is_from": "our own calculations"}, {"formula": "YPt3", "space_group": "Pm-3m", "share_of_atoms": 0.333, "formation_energy_eV_per_atom": -1.057, "structure_is_from": "the Materials Project"}, {"formula": "PtIn", "space_group": "P6_3/mmc", "share_of_atoms": 0.167, "formation_energy_eV_per_atom": -0.626, "structure_is_from": "OQMD"}], "energy_above_that_mixture_meV_per_atom": 30}, "notes_on_the_results": {"notes": ["The YPt₂ in the mixture lies 45 meV per atom below a measured form, which is in space group Fd-3m (COD 2310882).", "The relaxed crystal is itself among the listed phases, one from Alexandria.", "No lower state came from starting with parallel spins."]}, "run_times": {"relaxation_and_ground_state": ["The learned potential PET-MAD, first guess at the structure, which DFT may not use (12 atoms): 15 s on 4 vCPUs (AMD EPYC).", "Our DFT code, r²SCAN single point, 5 runs (12 atoms): from 13 s (196 k-points, light settings) to 36 s (196 k-points, spin-polarised, light settings) on 4 vCPUs (AMD EPYC), summing to 2.1 min.", "Our DFT code, r²SCAN relaxation, 2 runs (12 atoms, 4 steps): 12 s (196 k-points) and 21 s (500 k-points) on 16 vCPUs (AMD EPYC).", "Our DFT code, r²SCAN single point with band energies (12 atoms, 242 k-points, bands at 98 k-points): 15 s on 16 vCPUs (AMD EPYC).", "Our DFT code, r²SCAN single point with density of states (12 atoms, 108 k-points, 864-point k-mesh for the density of states): 13 s on 16 vCPUs (AMD EPYC).", "Our DFT code, r²SCAN+SOC single point with density of states (12 atoms, 108 k-points, 864-point k-mesh for the density of states): 49 s on 16 vCPUs (AMD EPYC).", "Together these used 39 vCPU-minutes."]}}